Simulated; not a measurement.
{"formula": "SrCa4P8", "space_group": "C2/m", "property": "point defect", "of": {"defect": "As on P's site", "site": ["P", "8j", 0.2221, 0.3453, 0.7332]}, "method": {"name": "r²SCAN supercell at one k-point, searched from several starting structures in PBEsol, corrected for its size, and set against HSE06's band edges", "program": "VASP 6.6.1, with our DFT code for the band edges and the permittivity, and pydefect 0.10.1 for the correction"}, "notes": ["The remaining notes are on the crystal's structure and ground state.", "The gap in r²SCAN is typically 20 to 30% too narrow, by our tests."], "caution": "Some of these results are doubtful; see the notes after them.", "structure": {"cell": {"a": 6.993, "b": 11.929, "c": 7.545, "beta": 107.18}, "sites": [["Sr", "2a", 0, 0, 0], ["Ca", "4g", 0, 0.3262, 0], ["Ca", "4h", 0, 0.1645, 0.5], ["P", "4i", 0.2805, 0, 0.7425], ["P", "4i", 0.4486, 0, 0.3386], ["P", "8j", 0.2221, 0.3453, 0.7332]], "relaxed_in": "r²SCAN", "starting_structure": "a calculated one, made by putting other elements into a structure from the Materials Project or the Crystallography Open Database and relaxing it with the learned potential PET-OMat"}, "values": {"host_band_gap_eV": 1.87, "stable_charges": [0], "transition_levels": [], "formation_energy_with_fermi_level_at_valence_band_top_eV": {"+1": 0.4, "0": 0.09}, "formation_energy_with_fermi_level_in_mid_gap_eV": 0.09, "growth_for_these_energies": {"favours_the_defect": "most", "chemical_potentials_from_elements_at_0_K_eV": {"As": -0.29, "P": -0.28}, "in_equilibrium_with": ["the phases into which the crystal would decompose, in its place", "solid Sr₃P₄ from the Materials Project", "solid Sr₃As₄ from the Materials Project"]}}, "ground_state": {"method": "r²SCAN", "program": "our DFT code", "energy_above_hull_meV_per_atom": 7, "magnetic_order": "none"}, "notes_on_the_results": {"notes": ["Charges from +2 to −2 were calculated, in a supercell of 52 atoms whose images lie 11.0 Å apart. There, at one mean-value k-point, away from Γ, VASP relaxed 16 defect structures with PBEsol, and then, with r²SCAN, the best at each charge that the defect held. A relaxation stops, often at its first step in the second functional, once it is predicted to gain under 4 meV more in the first or 8 meV in the second, and that gain is counted. One that runs out of steps may have up to 50 meV left. The size correction (after Kumagai and Oba) uses a static permittivity of 14.0 to 15.9 by axis. Of three sites it is on the one that is lowest at a charge of 0, by 0.00 and 0.38 eV in PBEsol. Its other charges were started only there, and on another site its levels may differ.", "Aligned by the mean electrostatic potential, HSE06's valence-band top lies 0.32 eV below r²SCAN's, and its conduction-band bottom 0.15 eV above r²SCAN's, whose gap is 1.40 eV with the supercell's settings. Unless it is said below, a deep level stays put while those edges move, so its depth changes by that edge's shift.", "The defect is neutral at every Fermi level, with no level in the gap. No positive state was found to be stable in the gap (though the crossing (+1/0) lies only 0.30 eV inside the valence band).", "At a charge of 0, it has 1 P at 2.31 Å, where P had 1 P at 2.18 Å.", "These energies put the crystal 7 meV per atom above its competing phases of other formulas, which is within the functional's error, so it is taken as level with them, which narrows the chemical potentials' range or fixes them.", "At a charge of +1, where it isn't stable, the last carriers may be the band's own, which only so small a cell holds near the defect. An electron that might trap itself beside it wasn't sought. Only the nearest neighbours are listed, so longer bonds may be left out."], "on_the_method": {"known_error": "This sort of defect wasn't checked systematically, but donors' levels deeper than 0.1 eV were 0.4 eV from measured ones on average, and anion vacancies' 0.6 eV; formation energies were 0.5 eV off for Schottky and Frenkel pairs, nearly all in halides, and a like calculation of neutral oxygen vacancies was 0.8 eV off."}}, "run_times": {"this_property": ["Our DFT code, r²SCAN single point (13 atoms, 32 k-points): 6 s on 4 vCPUs (AMD EPYC).", "Our DFT code, HSE06 single point with band energies (13 atoms, 63 k-points, bands at 6 k-points): 4.2 min on 16 vCPUs (AMD EPYC).", "Our DFT code, r²SCAN single point with band energies (13 atoms, 63 k-points, bands at 4 k-points): 9 s on 4 vCPUs (AMD EPYC).", "Our DFT code, r²SCAN DFPT Γ-point phonons, permittivity and Born charges with their ground state (13 atoms, 84 k-points, further k-points of its own for the field's response): 66 s on 16 vCPUs (AMD EPYC).", "pydefect, finite-size charge corrections, 20 runs: 2 to 3 s each on 4 vCPUs, summing to 51 s.", "Its runs, timed or not, include those on the perfect crystal, and any on an element, but not those behind its hull of competing phases."]}}